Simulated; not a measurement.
{"formula": "Y5Ru2In", "space_group": "I4/mcm", "property": "electron–phonon coupling and superconductivity", "method": {"name": "An attempt at harmonic phonons and their coupling to the electrons by linear response in r²SCAN, without spin–orbit coupling, and then at the isotropic Eliashberg equations, with an assumed μ* of 0.13, the conventional value (arXiv:cond-mat/9604124), which we take at the phonons' root mean square energy", "program": "dft", "known_error": "In our tests on 39 superconductors it gave 0.3 to 5.5 times the measured transition temperature, and typically 1.3 times, on 20 its λ was typically 1.5 times the value inferred from experiment, and a few metals that hardly superconduct, or don't, got transitions of up to 12 K."}, "notes": ["The DFT code relaxed the crystal again in r²SCAN, where its volume is the same. Linear response gave its harmonic phonons and their coupling to the electrons, on a mesh that stands for a supercell 14 Å wide. The electrons' smearing of 0.4 eV, with which the phonons were calculated, can hide a weak charge-density wave. For the sums over the Fermi surface, the phonons and their coupling were interpolated onto a much denser mesh."], "caution": "Some of these results are doubtful; see the notes after them.", "values": {"electron_phonon_coupling_lambda": null, "superconducting_temperature_K": null}, "structure": {"cell": {"a": 7.704, "c": 13.772}, "sites": [["Y", "4c", 0, 0, 0], ["Y", "16l", 0.1615, 0.6615, 0.1321], ["Ru", "8h", 0.3604, 0.8604, 0], ["In", "4a", 0, 0, 0.25]], "relaxed_in": "r²SCAN", "starting_structure": "a calculated one from the Alexandria database"}, "ground_state": {"method": "r²SCAN", "program": "dft", "energy_above_hull_meV_per_atom": 2, "magnetic_order": "ferromagnetic", "kind_of_order_is_decided_in_this_method": false}, "notes_on_the_results": {"notes": ["No value is given. The ground state has moments, which a run in PBEsol didn't keep, and this calculation is of the crystal without them.", "The run's numbers follow all the same. They may be far off.", "Coupling: λ = 0.50, with 0.76 states per eV per atom at r²SCAN's Fermi level. The density of states is averaged over much less than 0.1 eV, and a mean over that range differs from it. The phonons that couple have a logarithmic mean of 10.4 meV and a root mean square of 12.2 meV, so λ⟨ω²⟩ = 75 meV². That product goes inversely as the mass of the atoms that move, so it weighs light atoms most, and compares the strength of scattering only between crystals of like masses. The highest phonon is 23.4 meV.", "Phonons under 10.5 meV give half of λ. By wavevector, the 48% of the zone that couples most strongly gives half. The three lowest of the 48 branches give 14%. By the atoms that move, Y gives 0.30, Ru gives 0.14 and In gives 0.07.", "Transition: the isotropic Eliashberg equations give 0.81 K with an assumed repulsion of μ* = 0.13 at the phonons' root mean square energy, 1.4 K with 0.10 and 0.42 K with 0.16. McMillan's formula gives 0.92 K, and Allen and Dynes's 0.94 K.", "The anisotropic equations, which let the gap vary over the Fermi surface as it can in a clean crystal, and follow the density of states away from the Fermi level, give 0.89 K. At a quarter of that temperature, the middle 90% of the states at the Fermi level have gaps of 0.106 to 0.157 meV, a spread of 39% of their mean. With a transition under 1 K, that spread is unsure, and isn't among the values.", "The coupling makes the electrons 1 + λ = 1.50 times as heavy, and with that their heat capacity over the temperature is γ = 21.42 mJ/(mol K²) per formula unit. The bands alone give a plasma energy of E = 2.4 eV and a Fermi speed of v = 0.28 × 10⁶ m/s, in the mean over directions. Without defects, the London penetration depth is then ħc√(1 + λ)/E = 100 nm. Mitrović's fit gives a superconducting gap of Δ = 0.123 meV for the isotropic transition, and so a coherence length of ħv/(πΔ(1 + λ)) = 312 nm.", "With an eighth of the points on the mesh for the Fermi surface, λ comes out 1% lower, and the transition within 0.1 K. The full mesh's density of states is within 3% of the converged one. The phonons' own mesh wasn't refined. The phonons were calculated directly at none of the wavevectors that would double the primitive cell, so an instability there could be missed.", "The remaining notes are on the crystal's structure and ground state.", "DFT often gives a metal weak moments that the real one lacks, so this one's may not be real."]}, "run_times": {"this_property": ["r²SCAN single point (16 atoms, 3×3×3 k-mesh): 11 s on 4 vCPUs (Intel Xeon).", "r²SCAN single point (16 atoms, 245 k-points): 13 s on 16 vCPUs (Intel Xeon).", "r²SCAN relaxation (16 atoms, 5×5×5 k-mesh, 2 steps): 8 s on 16 vCPUs (Intel Xeon).", "r²SCAN DFPT electron–phonon coupling with its ground state, Boltzmann resistivity and Eliashberg equations (16 atoms, 72 k-points, 9-point q-mesh, 1,944-point fine k- and q-mesh): 53 min on 60 vCPUs (Intel Xeon).", "Together these used 53 vCPU-hours."]}}